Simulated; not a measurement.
{"film": "amorphous In–Ga–Zn oxide (In:Ga:Zn = 1:4:1)", "defect": "one or two trapped holes", "series": "Trapped holes in amorphous In–Ga–Zn oxide (In:Ga:Zn = 1:4:1), from site to site", "method": "Plane-wave PAW DFT in our DFT code, at the one k-point (¼, ¼, ¼) and at the film's own fixed lattice. r²SCAN found the structures, with the middle of a smooth cutoff at 330 eV in the searches and then at 540 eV. HSE06, DD-PBE0 and HISS are single points at those structures, at 510 eV. DD-PBE0 has 1/ε∞ = 0.294 of exact exchange, by the film's calculated ε∞, and HISS is a double range-separated hybrid. An even number of electrons was relaxed without spin, and then tested for a lower magnetic state in r²SCAN, but not in the hybrids. \"HSE06, relaxed\" is no single point, but has each structure converged again in HSE06. At each charge DFT relaxed starting structures about the site. Where a first round of those gave a form of the wanted sort, with an even number of electrons, a learned potential proposed more. The lowest form of that sort was taken, which needn't be the lowest in the cell. Where hops were searched, it then settled, step by step, into any lower minimum that it reaches with its charge kept, either over less than 0.2 eV or, if that minimum is no hop away, by a way no higher than its lowest hop. The film wasn't annealed about it. No atom comes or goes, and charge 0 is the perfect film. At +2 two O are bonded, as a peroxide. The first starts lay within about 3.5 Å of the chosen O, and were followed wherever they relaxed to. At +1 one hole is trapped, within 4.2 Å of the chosen O, and may lie on other atoms. A single hole counts as trapped if two atoms have at least 0.45 of its spin in r²SCAN, by Hirshfeld's moments. r²SCAN tends to spread a hole, and to distort the film too little about it. It may find none where a hybrid would, and the hybrids' single points may bind one too weakly. That, or a missed form, would make the correlation energy U too low. So a hole was also relaxed in HSE06 directly, with the metals pushed back from one O near the defect, and the spin set there. It began from r²SCAN's lowest minimum, or from the form with no hole, and r²SCAN's starts may include its result. In \"HSE06, relaxed\", levels and comparisons between sites take the lower of the two forms, unless that hole went over 4.2 Å away. Where it's over 0.1 eV the lower, those comparisons leave out the other methods' values that involve this charge, as a film's means always do. They leave out those values in every method where HSE06's hole didn't stay at the defect, and r²SCAN's lies over 0.2 eV above one that spread or went elsewhere. A formation energy has the Fermi level at the same method's conduction edge and has Kumagai and Oba's correction for a charge's images. A level (q/q′) is the Fermi level at which those charges' lowest forms tie. Unless they say otherwise, levels are counted from the same method's conduction edge in the perfect cell, with its atoms at rest, so a positive one is in the band. The valence edge is that cell's highest filled level, and a level under it means that the holes would rather be in the band. Two charges' forms may lie at different places, and what is calculated from both then includes the energy of that move. The edges are from a 2×2×2 mesh through Γ. Electrons that spread over more than a quarter of the atoms are the band's, and give no value. Atoms' charges and spins, lengths and harmonic wavenumbers are r²SCAN's, the last with all but the defect's own atoms held. A free energy adds the ideal gases, those atoms' modes and an O₂'s spin states, less the chosen O's three modes for each O of the film that those atoms include or replace, and no other change in the film's vibrations or edges. To see whether the glass itself had relaxed, each of r²SCAN's forms was undone and relaxed, which can miss a gain. A form one hop away wasn't, and may include one. It's the end of a hop that was recorded, and others may end lower. In, Ga and Zn count as bonded to O, F or N within 2.65, 2.35 and 2.5 Å, and to Cl within 0.35 more. Two anions are bonded within 2.1 Å, or 2.3 with Cl. A metal's count of O leaves out an added O₂. Its bond to O is broken or made if it passes that length by 0.15 Å on both sides. Coordinates are in Å from the middle of the defect's anions, or from the O that has most of a lone hole, as are a form's distances to the chosen site and to other forms. The film's change leaves out any atom that is added or taken out, with its bonds.", "film's_making": "The film is modelled by 8 cubic, periodic and stoichiometric cells of 174 atoms, with no surface and no hydrogen of their own. A learned potential cooled each from a melt, at 10 K/ps from 1,900 to 700 K, at no pressure. r²SCAN relaxed the cells to zero pressure, though a cube keeps a shear stress of about 1 GPa, and aged them: it put a vacancy (neutral, and +2) or a proton at each O, or a hydride beside each metal atom, relaxed, undid that and relaxed again, and kept any form that was over 0.04 eV lower with no O–O or metal–metal bond. A wider search can still find lower ones. A sputtered or ALD film isn't made so, and its structure may differ.", "known_errors": "At 30 sites of ten such defects in three compositions, r²SCAN's search was repeated with up to twice the starts and other random shakes. Of their 55 forms, 51 kept their energy within 0.05 eV. The other four differed by 0.3 to 0.5 eV (20 to 35% of r²SCAN's mean gap), two each way, so a search can miss a lower form. In cells four times as large, relaxed again in r²SCAN at the lower cutoff and with no new search, 55 formation energies moved by 0.13 eV, and 39 levels by 0.12 (root mean squares; both about 9% of that gap). Those of charged added O, of two holes and of two trapped electrons moved by up to 0.5. One lone hole spread further there. At the same structures, 16 r²SCAN levels differed in VASP by 0.04 eV, and 47 formation energies by 0.08 (root mean squares; 3 and 6% of that gap). From each method's conduction edge, 27 two-electron levels of added O, and of N, F or Cl in an O's place, lay on average 0.60 eV higher in r²SCAN than in the RPA with G₀W₀'s edge, and 0.42 higher in HSE06 (20 and 14% of G₀W₀'s gap). DD-PBE0's and HISS's differed from the RPA's by 2 and 4% of it (root mean squares).", "lab_check": "No energy or level of this defect in an amorphous film was compared with a measurement, so those and their trends with composition are unchecked. We found no sound measured energy of a peroxide of In, Ga or Zn. In crystals, the enthalpies of making Li₂O₂, SrO₂ and BaO₂ from their metals' oxides and O₂ were compared with measured ones, at 298 K and with r²SCAN's harmonic modes. HSE06's were too high by 0.29 eV for each added O (a root mean square; 49% of their size), which misses our bar of 0.2 eV, DD-PBE0's by 49%, HISS's by 41% and r²SCAN's by 27%. HSE06's changes between metals were off by 17% of the measured changes, within our bar of 50%. In crystalline β-Ga₂O₃ a spin resonance is put down to a hole that traps itself on one O, though that is disputed. r²SCAN's search found none there, which is a miss. HSE06's direct relaxation was added after that, and so doesn't count, but traps one, with its level 0.14 eV (3% of the gap) over the valence edge. HSE06's gap of amorphous InGaZnO₄ is 21% under measured ones, and DD-PBE0's and HISS's are 8 to 9% over.", "cell": {"atoms": "In12 Ga48 Zn12 O102", "side_Å": 13.08, "film's_density_g/cm³": 5.53}, "site": "cell 6, site 85, an O that was chosen for having the largest share of its cell's highest filled level in r²SCAN", "that_O_in_the_perfect_film": {"its_metals_(and_how_many_O_each_has)": "Ga at 1.82 Å (4 O), Zn at 2.00 Å (4 O), In at 2.12 Å (6 O)", "Bader_charge_e": -1.29, "electron's_potential_energy_over_the_mean_at_O_eV": 1.14, "atoms_within_3.5_Å_of_it_xyz": "O 0.00 0.00 0.00; Ga 1.36 1.20 -0.12; Zn -0.88 1.13 1.40; In -0.03 -2.02 0.65; O 0.91 2.09 1.45; O 0.81 -2.26 -1.30; O 0.09 -1.15 2.66; O -1.85 2.35 0.10; O 3.01 0.28 -0.14; O -2.45 0.17 2.03; O 1.52 2.50 -1.40; O -2.13 -2.42 0.34; In 2.67 -1.71 -0.72; O 2.21 -2.25 1.29; Ga -2.86 1.46 -1.15"}, "cell's_gap_eV": {"r²SCAN": 1.68, "HSE06": 2.82, "DD-PBE0": 3.96, "HISS": 3.75, "HSE06, relaxed": 2.9}, "calculated_static_permittivity_in_the_correction": 11.9, "charges": [{"charge": "+2", "starting_structures": "47, of which 4 shared their charge with a band, or had no bond to hold it", "it_is": "a peroxide ion", "bonds": ["O–O at 1.528 Å"], "its_anions": [{"atom": "O", "its_metals_(and_how_many_O_each_has)": "Ga at 1.96 Å (4 O), In at 2.28 Å (6 O)", "Bader_charge_e": -0.69}, {"atom": "O", "its_metals_(and_how_many_O_each_has)": "In at 2.12 Å (5 O), In at 2.26 Å (6 O), In at 2.61 Å (6 O)", "Bader_charge_e": -0.73}], "from_the_chosen_site_Å": 1.48, "film's_change": {"furthest_move": "O by 0.75 Å", "move_over_0.5_Å": "2 O", "bonds_broken": "1 Zn–O", "bonds_made": "1 Ga–O"}, "atoms_within_3.5_Å_xyz": "O -0.28 0.64 0.32; O 0.28 -0.64 -0.32; In -0.55 -1.13 1.73; In 2.32 -0.64 0.28; Ga 0.88 2.18 0.63; O 2.55 1.35 0.75; O 1.62 -1.22 2.20; O -2.59 -1.41 1.20; In -0.15 -2.66 -1.92; O -2.21 -1.79 -1.78; O 1.68 1.45 -2.68", "its_own_atoms'_wavenumbers_cm⁻¹": [810, 474, 407, 290, 211, 192], "formation_energy_eV": {"r²SCAN": 4.03, "HSE06": 4.58, "DD-PBE0": 5.63, "HISS": 5.69, "HSE06, relaxed": 4.62}, "of_which_the_images'_correction_in_r²SCAN_eV": 0.5}, {"charge": "+1", "starting_structures": "11", "atoms_with_at_least_0.1_of_the_hole's_spin": [{"atom": "O", "its_metals_(and_how_many_O_each_has)": "Ga at 1.87 Å (4 O), Zn at 2.20 Å (5 O), In at 2.23 Å (6 O)", "Bader_charge_e": -0.94, "spin": 0.58}, {"atom": "O", "its_metals_(and_how_many_O_each_has)": "In at 2.05 Å (5 O), In at 2.11 Å (6 O), In at 2.14 Å (6 O)", "Bader_charge_e": -1.18, "spin": 0.15, "from_the_first_Å": 2.57}, {"atom": "O", "its_metals_(and_how_many_O_each_has)": "Ga at 1.85 Å (4 O), Zn at 1.95 Å (5 O), In at 2.09 Å (6 O)", "Bader_charge_e": -1.23, "spin": 0.12, "from_the_first_Å": 2.59}], "from_the_chosen_site_Å": 0.06, "film's_change": {"furthest_move": "O by 0.23 Å"}, "atoms_within_3.5_Å_xyz": "O 0.00 0.00 0.00; Ga 1.37 1.25 -0.17; Zn -0.96 1.26 1.52; In -0.06 -2.11 0.73; O 0.72 -2.12 -1.26; O 0.85 1.98 1.44; O 0.04 -1.15 2.66; O 2.97 0.30 -0.12; O -1.85 2.38 0.10; O -2.47 0.15 1.94; In 2.64 -1.69 -0.71; O 1.43 2.55 -1.43; O -2.15 -2.44 0.33; O 2.14 -2.24 1.30; Ga -2.91 1.48 -1.12", "formation_energy_eV": {"r²SCAN": 1.82, "HSE06": 2.37, "DD-PBE0": 2.91, "HISS": 2.95, "HSE06, relaxed": 2.32}, "of_which_the_images'_correction_in_r²SCAN_eV": 0.13, "the_hole_as_it_relaxed_in_HSE06_directly,_with_that_method's_lengths_and_spins": {"atoms_with_at_least_0.1_of_the_hole's_spin": [{"atom": "O", "its_metals_(and_how_many_O_each_has)": "Ga at 1.88 Å (4 O), In at 2.25 Å (6 O)", "spin": 0.79}, {"atom": "O", "its_metals_(and_how_many_O_each_has)": "In at 2.04 Å (5 O), In at 2.09 Å (6 O), In at 2.13 Å (6 O)", "spin": 0.11, "from_the_first_Å": 2.46}], "from_the_chosen_site_Å": 0.21, "from_the_other_charges'_forms_Å": {"+2": 1.3}, "film's_change": {"furthest_move": "Zn by 0.45 Å"}, "formation_energy_eV": {"HSE06, relaxed": 2.32}}}], "between_the_charges'_forms_in_r²SCAN_Å": {"+2 and +1": 1.4}, "levels_from_the_conduction_edge_eV": {"(+2/0)": {"r²SCAN": -2.02, "HSE06": -2.29, "DD-PBE0": -2.81, "HISS": -2.85, "HSE06, relaxed": -2.31}, "(+2/+1)": {"r²SCAN": -2.21, "HSE06": -2.21, "DD-PBE0": -2.72, "HISS": -2.74, "HSE06, relaxed": -2.3}, "(+1/0)": {"r²SCAN": -1.82, "HSE06": -2.37, "DD-PBE0": -2.91, "HISS": -2.95, "HSE06, relaxed": -2.32}}, "those_levels_over_the_valence_edge_eV": {"(+2/0)": {"r²SCAN": -0.33, "HSE06": 0.53, "DD-PBE0": 1.14, "HISS": 0.91, "HSE06, relaxed": 0.59}, "(+2/+1)": {"r²SCAN": -0.53, "HSE06": 0.61, "DD-PBE0": 1.24, "HISS": 1.01, "HSE06, relaxed": 0.61}, "(+1/0)": {"r²SCAN": -0.14, "HSE06": 0.45, "DD-PBE0": 1.05, "HISS": 0.8, "HSE06, relaxed": 0.58}}, "correlation_energy_U,_the_second_electron's_level_less_the_first's_eV": {"r²SCAN": 0.4, "HSE06": -0.16, "DD-PBE0": -0.19, "HISS": -0.2, "HSE06, relaxed": -0.03}, "notes": ["In r²SCAN the level (+2/0) is under the valence edge, so that charge's holes would rather be in the band.", "In r²SCAN the level (+2/+1) is under the valence edge, so that charge's holes would rather be in the band.", "In r²SCAN the level (+1/0) is under the valence edge, so that charge's holes would rather be in the band."], "note_on_the_runs": "A run of rough relaxations has up to four, with the time of all and the steps of the longest.", "run_times": ["rough r²SCAN relaxations of a search, in our DFT code, 26 runs (174 atoms): 77 to 1,155 s each on 4 vCPUs (AMD EPYC, Intel Xeon).", "relaxations with a learned potential, and not DFT (174 atoms): 6 s on one shared H100.", "r²SCAN relaxation and single point, in our DFT code, 3 runs (174 atoms): 240 to 724 s each on 8 vCPUs (AMD EPYC, Intel Xeon).", "single points in HSE06, DD-PBE0, HISS, with the search for lower states, in our DFT code, 2 runs (174 atoms): 43 to 118 s each on one H100.", "HSE06 relaxation and single point, in our DFT code, 3 runs (174 atoms): 24 to 58 s each on one H100.", "r²SCAN force constants by finite differences, in our DFT code, 2 runs (174 atoms): 395 to 447 s each on 8 vCPUs (AMD EPYC, Intel Xeon).", "single points in HSE06, DD-PBE0, HISS, with the search for lower states, in our DFT code (174 atoms): 970 s on 16 vCPUs (AMD EPYC).", "HSE06 relaxation and single point, in our DFT code (174 atoms): 1,206 s on 16 vCPUs (Intel Xeon).", "single points in r²SCAN, HSE06, DD-PBE0, HISS, with the search for lower states, in our DFT code (174 atoms): 3,591 s on 32 vCPUs (AMD EPYC).", "single points in HSE06, with the search for lower states, in our DFT code (174 atoms): 40 s on one H100."]}